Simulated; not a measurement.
{"formula": "CrNi2Pt", "space_group": "I-4m2", "property": "magnetic moments under pressure", "method": {"name": "r²SCAN, from cells of slightly less and more volume with the shape and atoms relaxed, at 0 K", "program": "dft", "known_error": "In our tests of r²SCAN on three strongly magnetic metals, the net moment's fall with pressure was within 12% of the measured one in two of them, but three times too small in YFe₂, and in 29 crystals whose d ln m/d ln V was 1 or more, another meta-GGA found no magnetic order in half, and typically differed by a factor of two in the rest."}, "notes": ["The values leave out spin–orbit coupling.", "The remaining notes are on the crystal's structure and ground state.", "r²SCAN puts the magnetic metals Cr, Fe and Co too low in energy beside many of their compounds, so one that has been made can seem unstable, most of all where that element is among its competing phases.", "r²SCAN can give a metal moments that are too large, or that the real one lacks, and can choose the wrong order."], "values": {"log_moment_slope_with_log_volume": 1.95, "hydrostatic_bulk_modulus_GPa": 205}, "structure": {"cell": {"a": 3.637, "c": 7.442}, "sites": [["Cr", "2a", 0, 0, 0], ["Ni", "2b", 0, 0, 0.5], ["Ni", "2c", 0, 0.5, 0.25], ["Pt", "2d", 0, 0.5, 0.75]], "relaxed_in": "r²SCAN", "starting_structure": "a calculated one from the Alexandria database"}, "ground_state": {"method": "r²SCAN", "program": "dft", "energy_above_hull_meV_per_atom": 76, "magnetic_order": "antiferromagnetic"}, "notes_on_the_results": {"notes": ["With 2% less and more volume (steps of 0.02 in ln V), and the shape and atoms relaxed, in the same magnetic order, the pressure changes by +4.34 and −3.85 GPa, which is a bulk modulus of 205 GPa. Each 1% of volume changes a by 0.34% and c by 0.32%.", "The integral of the spin density's size, which is 0.92 μB per atom, changes by −3.13% when squeezed and by +4.67% when stretched, so d ln m/d ln V is 1.95."]}, "run_times": {"this_property": ["r²SCAN relaxation in a fixed cell, 7 runs (8 atoms, 968 k-points, spin-polarised): from 27 s (3 steps) to 2.7 min (8 steps) on 16 vCPUs, summing to 6.3 min."]}}